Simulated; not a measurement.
{"formula": "C26H36Al2Cl6N2", "space_group": "P-1", "property": "spin–orbit splittings at the band edges", "method": {"name": "r²SCAN with spin–orbit coupling", "program": "dft", "known_error": "In our tests on 11 semiconductors with no atom heavier than tellurium, r²SCAN's split-off energies were typically 5% under the measured ones (in Carrier and Wei, arXiv:cond-mat/0403409), while its gaps are usually too narrow, and its spin splittings have had only one test against measurement (Sakano et al., arXiv:1205.3005)."}, "notes": ["The bands, and so the gap, were made self-consistent with spin–orbit coupling, with no atom moved.", "The crystal has an inversion, which with time reversal keeps every level twofold, so no band's spins are split.", "Coordinates of k are in the reciprocal axes of the conventional cell."], "caution": "The crystal's structure or ground state is in some doubt; see the notes after the results.", "values": {"r²SCAN_gap_without_the_coupling_eV": 1.13, "r²SCAN_gap_with_the_coupling_eV": 1.13, "valence_top_at": "zone-boundary point k = (0, 0.5, 0)", "conduction_bottom_at": "zone-boundary point k = (0.5, 0, 0)", "valence_spin_splitting_meV": 0, "valence_spin_splitting_coefficient_α_eV_Å": 0, "conduction_spin_splitting_meV": 0, "conduction_spin_splitting_coefficient_α_eV_Å": 0}, "structure": {"cell": {"a": 8.235, "b": 9.214, "c": 10.799, "alpha": 80.97, "beta": 78.59, "gamma": 65.95}, "sites": [["N", "2i", 0.1136, 0.0456, 0.349], ["H", "2i", 0.0546, 0.3755, 0.6755], ["H", "2i", 0.0375, 0.297, 0.5431], ["H", "2i", 0.0133, 0.6741, 0.7106], ["H", "2i", 0.0717, 0.5687, 0.934], ["H", "2i", 0.0828, 0.2138, 0.8817], ["H", "2i", 0.134, 0.5232, 0.4048], ["H", "2i", 0.1743, 0.0122, 0.5284], ["H", "2i", 0.1623, 0.4213, 0.8245], ["H", "2i", 0.1916, 0.6026, 0.1197], ["H", "2i", 0.2306, 0.7512, 0.3395], ["H", "2i", 0.3053, 0.4884, 0.8768], ["H", "2i", 0.2677, 0.6948, 0.547], ["H", "2i", 0.3, 0.9619, 0.9638], ["H", "2i", 0.2977, 0.494, 0.5959], ["H", "2i", 0.3307, 0.7064, 0.8977], ["H", "2i", 0.358, 0.516, 0.219], ["H", "2i", 0.3488, 0.6896, 0.1177], ["H", "2i", 0.4194, 0.5831, 0.6533], ["Al", "2i", 0.3413, 0.0726, 0.2724], ["C", "2i", -0.0013, 0.0404, 0.2658], ["C", "2i", 0.0162, 0.8921, 0.2334], ["C", "2i", 0.0404, 0.6408, 0.3732], ["C", "2i", 0.0798, 0.0149, 0.4696], ["C", "2i", 0.093, 0.103, 0.8521], ["C", "2i", 0.122, 0.813, 0.7815], ["C", "2i", 0.1401, 0.6565, 0.7409], ["C", "2i", 0.1438, 0.7318, 0.285], ["C", "2i", 0.1714, 0.5268, 0.8508], ["C", "2i", 0.2157, 0.9606, 0.899], ["C", "2i", 0.2315, 0.817, 0.8626], ["C", "2i", 0.2678, 0.6298, 0.1783], ["C", "2i", 0.2895, 0.6041, 0.6275], ["Cl", "2i", 0.3017, 0.2061, 0.095], ["Cl", "2i", 0.3892, 0.1907, 0.406], ["Cl", "2i", 0.4823, 0.1695, 0.7364]], "relaxed_in": "r²SCAN+rVV10", "starting_structure": "a measured one from the Crystallography Open Database"}, "ground_state": {"method": "r²SCAN+rVV10", "program": "dft", "energy_above_hull_meV_per_atom": 120, "magnetic_order": "none"}, "notes_on_the_results": {"notes": ["Without the coupling, neither edge is a threefold level that lies clear of the other bands, so no split-off energy is given.", "The remaining notes are on the crystal's structure and ground state.", "Its volume ends 6% smaller than in the measured structure from which it began. The calculation leaves out thermal and zero-point expansion.", "In our tests on crystals of molecules, so narrow a gap in r²SCAN+rVV10 was typically 25 to 40% narrower than HSE06's, which may itself be too narrow."]}, "run_times": {"this_property": ["r²SCAN single point, 2 runs (72 atoms): 17 s (60 k-points) and 18 s (18 k-points) on 16 vCPUs.", "r²SCAN single point with band energies, 2 runs (72 atoms, 18 k-points): 16 s (bands at 29 k-points) and 26 s (bands at 69 k-points) on 16 vCPUs (AMD EPYC).", "r²SCAN+SOC single point with band energies (72 atoms, 18 k-points, with a search for the band edges over many further k-points): 31 s on 16 vCPUs (AMD EPYC).", "Together these used 29 vCPU-minutes."]}}